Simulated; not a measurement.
{"fragment": "CH3CH2O", "formula": "C2H5O", "covered_by": "Cl*, 8 in the cell, or 7.8 a nm²", "face": "Ir(111)", "about": "Part of a network of reactions for the thermal atomic layer deposition of Ir on itself. The slab was cut from the crystal at rev-vdW-DF2's lattice (a = 3.859 Å), and is 11.1 Å thick, with its lowest 67% of atoms held. In rev-vdW-DF2's tests of this slab with Cl, CO and an adatom, a finer k-mesh than the energies' moved an energy of adsorption by up to 0.02 eV (1.0%), a wider cell (where the site was the same) by 0.05 eV (2.3%), and more held layers by 0.06 eV (2.9%), where the percentages are of those energies' mean size.", "method": "Plane-wave PAW DFT in our DFT code. rev-vdW-DF2 made the structures and vibrations, from starts that learned potentials proposed, and r²SCAN+rVV10, optB88-vdW and RPBE are single points on those structures. optB88-vdW is close kin to rev-vdW-DF2, so their agreement shows little. RPBE has no dispersion, so it binds large fragments too weakly, to the slab and to each other. A star marks what is adsorbed. Energies are electronic, with no zero-point energy unless they say so. PET-MAD ran with D3 dispersion. The slab is Ir96, with its lowest 64 atoms held, in a cell of 1.03 nm² by 30 Å, with a dipole correction. Its k-mesh is 2×2 shifted for structures and 3×3 shifted for energies, which are extrapolated from a Gaussian smearing of 0.2 eV. Each energy had a search for lower electronic states. rev-vdW-DF2's also tested for a magnet, and the other methods have spin only where it found one. In a bond or a structure the slab's atoms are marked (s) and the layer's (l), and z is from the slab's highest atom under the layer alone. Atoms count as bonded within 1.22 times the sum of their covalent radii plus 0.1 Å, and hollows of different stacking aren't told apart. Wavenumbers are with the slab held still, so by the reduced mass the stretch of a bond to one of its atoms is too low, by up to about half where that atom is much the lighter. The layer is held still too, so the stretch of a heavy atom's bond to one of its light atoms can be several times too low. The layer's copies are spectators, and whatever the equation names is added to them. Every structure has that same count, which stay whole on the slab but are arranged anew, and its energy is taken against the layer alone, as its own search arranged it, which needn't be the lowest way. What is added can squeeze the spectators into the rest of a small cell, which can cost more than on a wide face at this coverage. Only a metal atom that is added, bare or in a complex, may bond to spectators, and not if one of its ligands is their like. Any other bond to one counts as another species, and so as another step. Whether such a layer would form, or last at a process's temperature, isn't tested here.", "the_layer_alone_in_rev-vdW-DF2": {"copies_by_their_bonds": {"Cl to 1 Ir": 4, "Cl to 3 Ir": 4}}, "known_errors": ["Against 9 binding energies of H, O and small molecules on Ru, Rh and Ir, derived from measurements, the mean absolute error was 0.33 eV (29% of the mean size) in rev-vdW-DF2, 0.49 (43%) in r²SCAN+rVV10, 0.33 (29%) in optB88-vdW and 0.29 (25%) in RPBE. In rev-vdW-DF2, all of them were too strong. RPBE's error is mostly that of NH₃ and two alkanes, which it binds too weakly or not at all. In rev-vdW-DF2, 7 differences between them of over 0.2 eV (0.61 on average) were 25% off, and 100% had the right sign. So rev-vdW-DF2 missed our pass mark (0.2 eV and 25%, with differences under 50% off and 85% right in sign). Trends between faces are barely tested. No measured case had a halogen, a precursor or a large ligand, or was on Mo or a compound.", "That check is of clean faces. Among spectators only two values were checked, water's binding among O on Ru and CO's barrier to burning among O on Rh (with 0.44 of a layer, against the measured 0.5), and the mean absolute error was 0.18 eV (20% of the mean size) in rev-vdW-DF2, 0.33 (37%) in r²SCAN+rVV10, 0.18 (21%) in optB88-vdW and 0.27 (30%) in RPBE. These are too few for a pass.", "A lower arrangement may exist. A fragment that is no step's reactant has seldom had such a start.", "Of 161 random states and tops on covered faces, a search twice as long from another seed found one lower by over 0.1 eV for 29 (18%), by 1.12 eV at most, and only a higher one for 25. It found one for 1 of the 2 that had none.", "In 14 random cases with no spin in the narrower cells, VASP's r²SCAN+rVV10 gave the saddles' heights over their two ends within 0.008 eV of this program's on average (1.0% of their mean size), and 0.04 eV at worst."], "search": "The learned potential PET-MAD relaxed 72 starts, and then 32 changes to the lowest. Some were set aside, as it bonded to a spectator (22 starts); it broke up (4 starts); a spectator rose out of contact with the slab (1 start). Another learned potential relaxed the lowest again. DFT relaxed 5 of the proposed structures.", "reaction": "2 CH4(g) + H2O(g) → CH3CH2O* + 2.5 H2(g)", "its_energy_eV": {"covered": {"rev-vdW-DF2": 2.1, "r²SCAN+rVV10": 2.24, "optB88-vdW": 1.94, "RPBE": 3.42, "range": "1.48 eV, 61% of their mean size (0.30 eV without RPBE)", "signs": "agree"}, "clean": {"rev-vdW-DF2": 1.48, "r²SCAN+rVV10": 1.48, "optB88-vdW": 1.4, "RPBE": 2.64}}, "rise_from_the_clean_face_eV": {"rev-vdW-DF2": 0.62, "r²SCAN+rVV10": 0.76, "optB88-vdW": 0.54, "RPBE": 0.78, "range": "0.24 eV, 36% of their mean size (0.22 eV without RPBE)", "signs": "agree"}, "in_rev-vdW-DF2": {"bonded": "O to 1 Ir", "bonded_on_the_clean_face": "O to 3 Ir", "bonds_to_the_slab_Å": {"O8–Ir(s)": [1.93]}, "own_bonds_Å": {"C1–H2": 1.1, "C1–H3": 1.1, "C1–H4": 1.1, "C1–C5": 1.52, "C5–H6": 1.11, "C5–H7": 1.11, "C5–O8": 1.42}, "bader_charge_e": -0.26, "bader_charges_e": {"C1": 0.03, "H2": 0.02, "H3": 0.0, "H4": 0.02, "C5": 0.49, "H6": 0.02, "H7": 0.02, "O8": -0.87}, "work_function_eV": {"the_layer_alone": 6.01, "with_it": 5.62}, "wavenumbers_cm-1": "80 104 125 182 217 247 278 573 783 889 1001 1070 1081 1227 1303 1349 1406 1421 1447 2878 2916 2953 3022 3038", "to_the_nearest_spectators_Å": ["H6–Cl(l) 2.71", "H7–Cl(l) 2.79", "H7–Cl(l) 2.81"], "structure_Å": "C1 0.00 0.00 4.35; H2 -0.42 1.01 4.45; H3 -0.42 -0.65 5.13; H4 1.09 0.06 4.47; C5 -0.35 -0.58 2.99; H6 -1.45 -0.65 2.86; H7 0.07 -1.60 2.88; O8 0.20 0.26 1.99; Ir(s) 0.09 0.17 0.07; Cl(l) -3.93 -0.02 1.99; Cl(l) 2.01 -3.40 2.00; Cl(l) -1.93 -3.37 1.99"}, "run_times": ["a search for a fragment's layers with the learned potential PET-MAD (112 atoms): 2,053 s on 16 vCPUs (AMD EPYC).", "anneals by molecular dynamics, and relaxations with a learned potential, and not DFT (104 atoms): 101 s on one shared H100.", "relaxations with a learned potential, and not DFT, 2 runs (104 to 112 atoms): 1 s each on one shared H100.", "rev-vdW-DF2 relaxation of a slab in our DFT code, 10 runs (104 to 112 atoms): 65 to 284 s each on 16 vCPUs (AMD EPYC, Intel Xeon).", "rev-vdW-DF2 single point on a slab in our DFT code, with a search for lower electronic states, 4 runs (104 to 112 atoms): 75 to 1,183 s each on 16 vCPUs (AMD EPYC, Intel Xeon).", "a search for a fragment's poses with the learned potential PET-MAD (104 atoms): 699 s on 16 vCPUs (AMD EPYC).", "a search for a fragment's poses among spectators with the learned potential PET-MAD (112 atoms): 569 s on 16 vCPUs (AMD EPYC).", "r²SCAN+rVV10 single point on a slab in our DFT code, with a search for lower electronic states, 2 runs (104 to 112 atoms): 296 to 359 s each on 16 vCPUs (AMD EPYC).", "optB88-vdW single point on a slab in our DFT code, with a search for lower electronic states, 2 runs (104 to 112 atoms): 101 to 119 s each on 16 vCPUs (AMD EPYC, Intel Xeon).", "RPBE single point on a slab in our DFT code, with a search for lower electronic states, 2 runs (104 to 112 atoms): 64 to 71 s each on 16 vCPUs (AMD EPYC).", "rev-vdW-DF2 force constants of an adsorbate by finite differences in our DFT code, 2 runs (112 atoms): 1,028 to 1,204 s each on 16 vCPUs (Intel Xeon)."]}